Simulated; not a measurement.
{"formula": "Si2ON2", "space_group": "Cmc2_1", "property": "a dopant's or impurity's charge states, levels and formation energy", "of": {"defect": "P on O's site"}, "series": ["Guests on O's site in Si2ON2 (Cmc2_1)", "P on O's site in different crystals"], "results": {"r²SCAN": {"method": {"name": "r²SCAN supercell at one k-point, searched from several starting structures in PBEsol, corrected for its size, and set against HSE06's band edges, with the energies of the states that are stable or nearly so from a larger supercell of 160 atoms", "program": "VASP 6.6.1 for the supercells and the alignment of the band edges, and our DFT code for the host's permittivities, gap in HSE06 and competing phases, with our own scripts for the search, the relaxations and the size correction", "known_error": "As it's run here, 23 levels of single acceptors were 0.20 eV from measured ones on average, or 48% of their mean depth, and mostly too deep. It gave no value for 1 more, which may be the harder ones. The tests of the method as it's run here weren't blind: the calculation, and our rules for which values count, were refined after results on those cases had been seen, though nothing was fitted to them. With earlier builds and no larger supercell, a blind test missed our pass mark on 15 acceptors, whose depths were 0.20 eV from measured ones on average (75% of the mean depth), and mostly too large. Formation energies were checked only for 8 interstitial 3d metals in Si, and were 0.43 eV (16%) from measured ones on average, and mostly too low.", "formation_energies": "They are VASP's, all lowered by 0.10 eV, which is our DFT code's difference from it on single points at a charge of −1, each with its own elements. That is because VASP's PAW files here are lighter."}, "values": {"host_band_gap_in_HSE06_eV": 6.62, "stable_charges": [3, 2, 1, 0, -1], "transition_levels": [{"charges": "+3/+2", "above_valence_band_eV": 0.39, "below_conduction_band_eV": 6.23}, {"charges": "+2/+1", "above_valence_band_eV": 0.63, "below_conduction_band_eV": 5.99}, {"charges": "+1/0", "above_valence_band_eV": 1.15, "below_conduction_band_eV": 5.47}, {"charges": "0/-1", "above_valence_band_eV": 3.06, "below_conduction_band_eV": 3.55}], "formation_energy_with_fermi_level_at_valence_band_top_eV": {"+3": 0.36, "+2": 0.75, "+1": 1.38, "0": 2.53, "-1": 5.59}, "formation_energy_with_fermi_level_in_mid_gap_eV": 2.28, "growth_for_these_energies": {"favours_the_defect": "most", "chemical_potentials_from_elements_at_0_K_eV": {"P": -0.11, "O": -4.54}, "in_equilibrium_with": ["solid SiP₂ from the Materials Project", "solid Si₃N₄ from the Materials Project"]}, "unpaired_electrons": {"+3": 0, "+2": 1, "+1": 0, "0": 1, "-1": 0}}, "bader_charges": {"method": "Bader's partition of r²SCAN's density in our DFT code, on VASP's structures and spins, in units of e. They are usually much smaller than formal charges.", "by_the_cell's_charge": {"+3": {"guest": 0.58, "atom_that_it_replaces": -1.7, "nearest_neighbours": [{"element": "Si", "count": 1, "mean_charge": 2.96, "in_the_perfect_crystal": 3.26}, {"element": "N", "count": 2, "mean_charge": -2.22, "in_the_perfect_crystal": -2.41}]}, "+2": {"guest": -0.06, "atom_that_it_replaces": -1.7, "nearest_neighbours": [{"element": "Si", "count": 1, "mean_charge": 2.99, "in_the_perfect_crystal": 3.26}, {"element": "N", "count": 1, "mean_charge": -2.2, "in_the_perfect_crystal": -2.41}]}, "+1": {"guest": -0.82, "atom_that_it_replaces": -1.7, "nearest_neighbours": [{"element": "Si", "count": 2, "mean_charge": 3.05, "in_the_perfect_crystal": 3.26}, {"element": "N", "count": 1, "mean_charge": -2.15, "in_the_perfect_crystal": -2.41}]}, "0": {"guest": -1.32, "atom_that_it_replaces": -1.7, "nearest_neighbours": [{"element": "Si", "count": 2, "mean_charge": 3.05, "in_the_perfect_crystal": 3.26}]}, "−1": {"guest": -1.87, "atom_that_it_replaces": -1.7, "nearest_neighbours": [{"element": "Si", "count": 2, "mean_charge": 2.98, "in_the_perfect_crystal": 3.26}]}}}, "second_code": {"method": "Our DFT code repeated the stable states in r²SCAN as single points on VASP's structures and spins, with its own PAW files and its own energies of the elements. It then searched each for a lower electronic state, with the spin free and the atoms held. The structures, the band edges, any change in a larger supercell and any hydrogen-like estimate are taken from the first calculation, so those aren't checked.", "levels_above_valence_band": {"(+3/+2)": {"VASP_eV": 0.39, "dft_eV": 0.45, "difference_as_percent_of_the_gap": 0.9}, "(+2/+1)": {"VASP_eV": 0.63, "dft_eV": 0.64, "difference_as_percent_of_the_gap": 0.1}, "(+1/0)": {"VASP_eV": 1.15, "dft_eV": 1.19, "difference_as_percent_of_the_gap": 0.6}, "(0/−1)": {"VASP_eV": 3.06, "dft_eV": 3.05, "difference_as_percent_of_the_gap": -0.2}}, "formation_energy_from_the_elements_in_mid_gap": {"VASP_eV": 6.81, "dft_eV": 6.71, "difference_as_percent": -1.5}, "search_by_charge": {"+3": "It found no state more than 0.05 eV lower.", "+2": "It found no state more than 0.05 eV lower.", "+1": "It found no state more than 0.05 eV lower.", "0": "It found no state more than 0.05 eV lower.", "−1": "It found no state more than 0.05 eV lower."}}, "g0w0": {"method": "Our DFT code ran G₀W₀ from r²SCAN, without spin–orbit coupling, on the host's own cell, with a k-mesh of 3×3×3, and on the defect's closed shells, with the supercell's 80 sites and one k-point. A closed shell's quasiparticle gives the level with the atoms held, and our own code corrects that for the cell's size, taking its charge as a point. VASP's energy of the relaxation that follows is added where an electron leaves, and subtracted where one arrives. A level that takes several electrons at once is the mean of its steps. These levels weren't converged in the cell's size or checked against measurements, and a d or f level can depend strongly on the functional from which G₀W₀ starts.", "host's_gap_eV": 7.62, "levels": {"(+3/+2)": {"r²SCAN's_level_as_percent_of_HSE06's_gap": 6, "G₀W₀'s_level_above_its_valence_band_eV": 0.98, "as_percent_of_its_gap": 13, "steps": [{"from_charge": 3, "to_charge": 2, "G₀W₀'s_level_with_the_atoms_held_eV": 3.52, "r²SCAN's_relaxation_energy_eV": 2.48, "change_in_a_larger_supercell_eV": -0.05}]}, "(+2/+1)": {"r²SCAN's_level_as_percent_of_HSE06's_gap": 10, "G₀W₀'s_level_above_its_valence_band_eV": 0.65, "as_percent_of_its_gap": 8, "steps": [{"from_charge": 1, "to_charge": 2, "G₀W₀'s_level_with_the_atoms_held_eV": -0.27, "r²SCAN's_relaxation_energy_eV": 0.84, "change_in_a_larger_supercell_eV": 0.08}]}, "(+1/0)": {"r²SCAN's_level_as_percent_of_HSE06's_gap": 17, "G₀W₀'s_level_above_its_valence_band_eV": 1.71, "as_percent_of_its_gap": 22, "steps": [{"from_charge": 1, "to_charge": 0, "G₀W₀'s_level_with_the_atoms_held_eV": 4.56, "r²SCAN's_relaxation_energy_eV": 2.79, "change_in_a_larger_supercell_eV": -0.06}]}, "(0/−1)": {"r²SCAN's_level_as_percent_of_HSE06's_gap": 46, "G₀W₀'s_level_above_its_valence_band_eV": 3.64, "as_percent_of_its_gap": 48, "steps": [{"from_charge": -1, "to_charge": 0, "G₀W₀'s_level_with_the_atoms_held_eV": 3.01, "r²SCAN's_relaxation_energy_eV": 0.67, "change_in_a_larger_supercell_eV": -0.05}]}}}}, "HSE06": {"method": {"name": "HSE06 supercell at one k-point, with the atoms relaxed from where r²SCAN left them after a search in PBEsol, and corrected for its size, with r²SCAN's changes of energy in a larger supercell of 160 atoms", "program": "Our DFT code, after the semilocal runs in VASP 6.6.1, with our own scripts for the search, the relaxations and the size correction", "known_error": "As it's run here, 22 levels of single acceptors were 0.12 eV from measured ones on average, or 29% of their mean depth. It gave no value for 2 more, which may be the harder ones. The tests of the method as it's run here weren't blind: the calculation, and our rules for which values count, were refined after results on those cases had been seen, though nothing was fitted to them."}, "values": {"host_band_gap_eV": 6.6, "stable_charges": [3, 2, 1, 0, -1], "transition_levels": [{"charges": "+3/+2", "above_valence_band_eV": 0.52, "below_conduction_band_eV": 6.07}, {"charges": "+2/+1", "above_valence_band_eV": 0.53, "below_conduction_band_eV": 6.07}, {"charges": "+1/0", "above_valence_band_eV": 1.19, "below_conduction_band_eV": 5.41}, {"charges": "0/-1", "above_valence_band_eV": 2.95, "below_conduction_band_eV": 3.64}], "capture_of_a_carrier": {"charge_before": 0, "captures": "electron", "zero_phonon_line_eV": 3.64, "relaxation_energy_eV": 0.88, "mean_phonon_energy_meV": 76, "huang_rhys_factor": 11.6, "classical_barrier_to_nonradiative_capture_eV": 2.16, "emission_peak_if_radiative_eV": 2.76, "emission_width_at_300_K_eV": 0.64}}}, "DD-RSH-CAM": {"method": {"name": "DD-RSH-CAM supercell at one k-point, with the atoms relaxed from where r²SCAN left them after a search in PBEsol, and corrected for its size, with r²SCAN's changes of energy in a larger supercell of 160 atoms", "program": "Our DFT code, after the semilocal runs in VASP 6.6.1, with our own scripts for the search, the relaxations and the size correction", "known_error": "As it's run here, 20 levels of single acceptors were 0.53 eV from measured ones on average, or 122% of their mean depth, and mostly too deep. We count that as a miss. It gave no value for 4 more, which may be the harder ones. The tests of the method as it's run here weren't blind: the calculation, and our rules for which values count, were refined after results on those cases had been seen, though nothing was fitted to them."}, "values": {"host_band_gap_eV": 8.13, "stable_charges": [3, 2, 1, 0, -1], "further_charges_may_be_stable": true, "transition_levels": [{"charges": "+3/+2", "above_valence_band_eV": 1.48, "below_conduction_band_eV": 6.65}, {"charges": "+2/+1", "above_valence_band_eV": 1.63, "below_conduction_band_eV": 6.49}, {"charges": "+1/0", "above_valence_band_eV": 2.01, "below_conduction_band_eV": 6.12}, {"charges": "0/-1", "above_valence_band_eV": 4.03, "below_conduction_band_eV": 4.1}], "capture_of_a_carrier": {"charge_before": 0, "captures": "electron", "zero_phonon_line_eV": 4.1, "relaxation_energy_eV": 0.95, "mean_phonon_energy_meV": 75, "huang_rhys_factor": 12.6, "classical_barrier_to_nonradiative_capture_eV": 2.6, "emission_peak_if_radiative_eV": 3.15, "emission_width_at_300_K_eV": 0.67}}}}, "formation_energy_from_the_elements_in_mid_gap": {"about": "The guest comes from its element at 0 K, and any atom that it replaces returns to its own, so no compound limits their chemical potentials. The Fermi level is in the middle of HSE06's gap, and each method has its own lowest charge there. The elements have r²SCAN's structures and magnetic orders in each method, but for weak moments and moves worth under 0.05 eV, and any change that r²SCAN found in a larger supercell is added in each. Unless it's noted otherwise, the r²SCAN and rev-vdW-DF2 values are VASP's, shifted by our DFT code's difference from it on single points in r²SCAN. The HSE06 value comes from the same code and supercells as its levels, with no dispersion forces. The rev-vdW-DF2 value comes from single points in VASP on r²SCAN's structures and spins, at each charge within 0.5 eV of the lowest in r²SCAN. HSE06's and rev-vdW-DF2's formation energies haven't been checked against measurements.", "r²SCAN": {"program": "VASP, shifted towards our DFT code", "charge": -1, "energy_eV": 6.71}, "HSE06": {"program": "our DFT code", "charge": -1, "energy_eV": 6.61, "by_charge_with_fermi_level_at_valence_band_top_eV": {"+3": 4.72, "+2": 5.24, "+1": 5.77, "0": 6.96, "−1": 9.91}}, "rev-vdW-DF2": {"program": "VASP, shifted towards our DFT code", "charge": -1, "energy_eV": 6.3}, "agreement": {"on_the_sign": "they agree", "spread_eV": 0.41, "spread_as_percent_of_the_mean_size": 6}}, "explaining_quantities": {"about": "These are for the first supercell, and the charges that came out stable, except those whose energy is only an estimate. Each functional relaxes from the last one's structure, and stops once it's predicted to gain under 8 meV more (16 in r²SCAN, after its first step), so distances may be a few hundredths of an Å off its own minimum, or still the last one's. One k-point can split bonds that should be equal, by as much as 6% for a soft centre in a narrow gap, and so a splitting of that size doesn't show a real distortion. A guest's move off its site may be false too. Orbitals are Kohn–Sham ones at the supercell's one k-point, which misses the band edges, and count from that functional's own valence-band top with no correction for the cell's charge, so they aren't transition levels. The nearest atoms needn't all be bonded.", "host_band_edges_on_r²SCAN's_structure_with_the_mean_potentials_aligned": {"r²SCAN": {"valence_band_top_eV": 0.0, "conduction_band_bottom_eV": 5.63}, "HSE06": {"valence_band_top_eV": -0.72, "conduction_band_bottom_eV": 5.9}}, "host_static_permittivity_in_r²SCAN_principal_values": [5.4, 6.1, 6.5], "r²SCAN": {"moments_and_shares": "within VASP's atomic spheres", "nearest_atoms_of_the_replaced_atom_Å": {"Si": [1.62, 1.63]}, "by_charge": {"+3": {"nearest_atoms_Å": {"N": [1.94, 1.96], "Si": [2.28]}, "guest_off_its_site_Å": 2.05, "largest_move_of_a_host_atom_Å": 0.61, "the_cell's_moment_μB": 0, "highest_filled_orbital": {"eV": -0.16, "percent_on_the_guest": 27}, "lowest_empty_orbital": {"eV": 3.1, "percent_on_the_guest": 45}}, "+2": {"nearest_atoms_Å": {"N": [1.97], "Si": [2.23]}, "guest_off_its_site_Å": 1.27, "largest_move_of_a_host_atom_Å": 0.35, "the_cell's_moment_μB": 1, "moment_on_the_guest_μB": 0.39, "highest_filled_orbital": {"eV": -0.2, "percent_on_the_guest": 24}, "lowest_empty_orbital": {"eV": 1.69, "percent_on_the_guest": 73}}, "+1": {"nearest_atoms_Å": {"Si": [2.1, 2.23], "N": [2.13]}, "guest_off_its_site_Å": 1.11, "largest_move_of_a_host_atom_Å": 0.37, "the_cell's_moment_μB": 0, "highest_filled_orbital": {"eV": 0.14, "percent_on_the_guest": 28}, "lowest_empty_orbital": {"eV": 2.92, "percent_on_the_guest": 52}}, "0": {"nearest_atoms_Å": {"Si": [2.16, 2.16]}, "guest_off_its_site_Å": 0.92, "largest_move_of_a_host_atom_Å": 0.34, "the_cell's_moment_μB": 1, "moment_on_the_guest_μB": 0.36, "highest_filled_orbital": {"eV": 0.62, "percent_on_the_guest": 55}, "lowest_empty_orbital": {"eV": 2.53, "percent_on_the_guest": 70}}, "-1": {"nearest_atoms_Å": {"Si": [2.1, 2.11]}, "guest_off_its_site_Å": 0.93, "largest_move_of_a_host_atom_Å": 0.37, "the_cell's_moment_μB": 0, "highest_filled_orbital": {"eV": 2.12, "percent_on_the_guest": 72}, "lowest_empty_orbital": {"eV": 6.27, "percent_on_the_guest": 2}}}}, "HSE06": {"moments_and_shares": "Hirshfeld's and Voronoi's, in our DFT code", "nearest_atoms_of_the_replaced_atom_Å": {"Si": [1.62, 1.62]}, "by_charge": {"+3": {"nearest_atoms_Å": {"N": [1.92, 1.94], "Si": [2.25]}, "guest_off_its_site_Å": 2.04, "largest_move_of_a_host_atom_Å": 0.62, "the_cell's_moment_μB": 0, "highest_filled_orbital": {"eV": -0.04, "percent_on_the_guest": 37}, "lowest_empty_orbital": {"eV": 4.16, "percent_on_the_guest": 39}}, "+2": {"nearest_atoms_Å": {"N": [1.93], "Si": [2.21]}, "guest_off_its_site_Å": 1.31, "largest_move_of_a_host_atom_Å": 0.42, "the_cell's_moment_μB": 1, "moment_on_the_guest_μB": 0.72, "highest_filled_orbital": {"eV": 0.0, "percent_on_the_guest": 54}, "lowest_empty_orbital": {"eV": 2.67, "percent_on_the_guest": 68}}, "+1": {"nearest_atoms_Å": {"Si": [2.11, 2.23], "N": [2.12]}, "guest_off_its_site_Å": 1.12, "largest_move_of_a_host_atom_Å": 0.37, "the_cell's_moment_μB": 0, "highest_filled_orbital": {"eV": 0.27, "percent_on_the_guest": 32}, "lowest_empty_orbital": {"eV": 3.98, "percent_on_the_guest": 52}}, "0": {"nearest_atoms_Å": {"Si": [2.16, 2.17]}, "guest_off_its_site_Å": 0.95, "largest_move_of_a_host_atom_Å": 0.33, "the_cell's_moment_μB": 1, "moment_on_the_guest_μB": 0.69, "highest_filled_orbital": {"eV": 0.75, "percent_on_the_guest": 60}, "lowest_empty_orbital": {"eV": 3.33, "percent_on_the_guest": 65}}, "-1": {"nearest_atoms_Å": {"Si": [2.1, 2.1]}, "guest_off_its_site_Å": 0.93, "largest_move_of_a_host_atom_Å": 0.37, "the_cell's_moment_μB": 0, "highest_filled_orbital": {"eV": 2.28, "percent_on_the_guest": 64}, "lowest_empty_orbital": {"eV": 7.22, "percent_on_the_guest": 2}}}}, "DD-RSH-CAM": {"moments_and_shares": "Hirshfeld's and Voronoi's, in our DFT code", "nearest_atoms_of_the_replaced_atom_Å": {"Si": [1.61, 1.61]}, "by_charge": {"+3": {"nearest_atoms_Å": {"N": [1.9, 1.92], "Si": [2.24]}, "guest_off_its_site_Å": 2.04, "largest_move_of_a_host_atom_Å": 0.65, "the_cell's_moment_μB": 0, "highest_filled_orbital": {"eV": 0.07, "percent_on_the_guest": 42}, "lowest_empty_orbital": {"eV": 5.89, "percent_on_the_guest": 38}}, "+2": {"nearest_atoms_Å": {"N": [1.9], "Si": [2.17]}, "guest_off_its_site_Å": 1.37, "largest_move_of_a_host_atom_Å": 0.56, "the_cell's_moment_μB": 1, "moment_on_the_guest_μB": 0.73, "highest_filled_orbital": {"eV": 0.1, "percent_on_the_guest": 60}, "lowest_empty_orbital": {"eV": 4.43, "percent_on_the_guest": 68}}, "+1": {"nearest_atoms_Å": {"Si": [2.1, 2.25], "N": [2.12]}, "guest_off_its_site_Å": 1.12, "largest_move_of_a_host_atom_Å": 0.39, "the_cell's_moment_μB": 0, "highest_filled_orbital": {"eV": 0.48, "percent_on_the_guest": 42}, "lowest_empty_orbital": {"eV": 5.65, "percent_on_the_guest": 52}}, "0": {"nearest_atoms_Å": {"Si": [2.16, 2.17]}, "guest_off_its_site_Å": 0.95, "largest_move_of_a_host_atom_Å": 0.36, "the_cell's_moment_μB": 1, "moment_on_the_guest_μB": 0.71, "highest_filled_orbital": {"eV": 0.96, "percent_on_the_guest": 56}, "lowest_empty_orbital": {"eV": 5.13, "percent_on_the_guest": 66}}, "-1": {"nearest_atoms_Å": {"Si": [2.1, 2.1]}, "guest_off_its_site_Å": 0.99, "largest_move_of_a_host_atom_Å": 0.38, "the_cell's_moment_μB": 0, "highest_filled_orbital": {"eV": 2.65, "percent_on_the_guest": 66}, "lowest_empty_orbital": {"eV": 8.78, "percent_on_the_guest": 2}}}}}, "structure": {"host": {"relaxed_in": "r²SCAN", "relaxed_by": "our DFT code", "cell": {"a": 8.885, "b": 5.501, "c": 4.856}, "sites": [["Si", "8b", 0.1768, 0.1507, 0], ["O", "4a", 0, 0.2111, 0.0515], ["N", "8b", 0.2182, 0.1241, 0.6551]], "starting_structure": "a measured one from the Crystallography Open Database"}, "defect_in_r²SCAN": {"supercell_vectors_Å": [[8.885, -5.501, 0.0], [-8.885, -5.501, 0.0], [0.0, -5.501, -9.712]], "the_16_nearest_atoms_from_the_guest_by_charge_Å": {"+3": [["N", -1.51, 1.21, -0.1], ["N", -1.43, -1.32, -0.22], ["Si", -1.23, -1.15, 1.54], ["O", 0.71, 2.4, -0.64], ["Si", -2.37, -0.09, -1.05], ["Si", -0.84, 2.71, -0.95], ["N", 2.71, -1.28, -0.15], ["O", 0.64, -2.91, -0.61], ["N", -2.07, 0.06, 2.34], ["Si", -2.22, 1.58, 1.56], ["Si", -0.92, -2.88, -0.97], ["O", 0.62, -0.8, -3.06], ["N", -1.92, 0.06, -2.65], ["Si", 2.83, -1.22, 1.5], ["N", 3.19, 1.48, -0.16], ["Si", 2.22, -2.78, -0.92]], "+2": [["N", -1.97, -0.12, -0.03], ["Si", -1.35, -1.54, -0.88], ["N", 2.8, -0.16, -0.05], ["Si", 2.22, -1.5, -0.85], ["O", 0.31, 2.22, 1.93], ["Si", -2.55, 1.4, -0.84], ["Si", -2.52, -0.32, 1.68], ["N", -1.64, 2.59, -0.04], ["Si", -1.27, 2.48, 1.64], ["N", -1.59, -1.57, 2.37], ["N", -1.64, -2.97, -0.06], ["N", 2.23, 2.56, -0.05], ["N", -1.65, -1.59, -2.52], ["N", -2.17, 1.19, 2.37], ["Si", 1.89, 2.46, 1.63], ["N", -2.19, 1.18, -2.49]], "+1": [["Si", 1.71, -0.92, 0.8], ["N", 1.58, -1.02, -1.0], ["Si", -1.88, -1.12, 0.45], ["N", -2.64, 0.16, 1.33], ["N", -2.44, -1.32, -1.15], ["O", -0.15, 2.55, -1.62], ["N", 2.68, 0.3, 1.44], ["N", 2.39, 1.68, -1.03], ["N", -2.63, 1.5, -1.1], ["Si", 2.66, 0.18, -1.81], ["O", -0.27, -2.9, -1.56], ["N", 1.9, -2.46, 1.44], ["Si", 1.29, -2.62, -1.79], ["Si", 2.82, 1.85, 0.64], ["Si", -3.02, 1.67, 0.56], ["N", -1.99, -2.6, 1.31]], "0": [["Si", -1.79, -1.2, -0.19], ["Si", 1.79, -1.2, -0.19], ["N", -2.83, -0.04, 0.57], ["N", 2.84, -0.03, 0.57], ["N", -2.09, -1.42, -1.87], ["N", 2.09, -1.42, -1.87], ["O", 0.0, 2.24, -2.41], ["O", 0.0, 2.23, 2.47], ["Si", -2.97, 1.52, -0.19], ["Si", 2.98, 1.52, -0.19], ["N", -1.9, -2.75, 0.57], ["N", 1.9, -2.75, 0.57], ["N", -2.53, 1.35, -1.86], ["N", 2.53, 1.36, -1.85], ["N", -2.0, 2.72, 0.58], ["N", 2.0, 2.73, 0.58]], "-1": [["Si", 1.69, -1.1, -0.59], ["Si", -1.69, -1.11, -0.59], ["N", 2.86, 0.02, 0.12], ["N", -2.86, 0.02, 0.12], ["O", 0.0, 2.39, 2.12], ["N", 1.91, -2.69, 0.13], ["N", -1.91, -2.69, 0.13], ["N", 2.04, -1.34, -2.29], ["N", -2.04, -1.34, -2.29], ["Si", -2.96, 1.57, -0.62], ["Si", 2.96, 1.57, -0.62], ["N", -1.98, 2.79, 0.15], ["N", 1.98, 2.79, 0.15], ["Si", 2.97, -0.08, 1.82], ["Si", -2.97, -0.08, 1.82], ["N", 2.03, -1.32, 2.57]]}}}, "notes": {"on all the methods": ["Charges from +3 to −1 were calculated, in a supercell of 80 atoms whose images lie 10.4 Å apart. There, at one mean-value k-point, away from Γ, VASP relaxed 98 defect structures with PBEsol, and then, with r²SCAN, the best at each charge that the defect held. A relaxation stops, often at its first step in the second functional, once it is predicted to gain under 4 meV more in the first or 8 meV in the second (16 after its first step), and that gain is counted. One that runs out of steps may have up to 50 meV left. The size correction (after Kumagai and Oba) uses a static permittivity of 5.4 to 6.5 by axis. Of the structures in PBEsol, 60 began from random distortions, at charges of +3, +2, +1, 0 and −1. Where PBEsol left other forms near the best there, the lowest few were relaxed in r²SCAN too. Last, seven in PBEsol began from the best structure of a nearby charge. That stage, with its finds carried to nearby charges, lowered the first supercell's own state by 0.49 eV at +3 and 0.25 eV at +2. Since the first supercell's size can decide between close structures, one more of them, at a charge of +1, was relaxed in r²SCAN in a larger one too. No clearly lower state came of that.", "At a charge of +3 it has moved so far that it is really an interstitial beside a vacancy.", "Only the nearest neighbours are listed, so longer bonds may be left out.", "Every value leaves out spin–orbit coupling, which in r²SCAN hardly changes the host's gap.", "The host was relaxed with its symmetry kept. On a coarser k-mesh that both codes took, VASP's gap with the supercell's PAW files differs from our DFT code's in HSE06 by +0.005 eV (+0.1%), and in DD-RSH-CAM by +0.015 eV (+0.2%).", "DD-RSH-CAM's share of exact exchange comes from the electronic permittivity in r²SCAN, and wasn't made self-consistent. Fitted to the screening in the random-phase approximation on r²SCAN's bands, its inverse range is 1.41 Å⁻¹.", "The search can still miss a lower structure. In 91 settled defects of a random sample, twelve further random starting structures at each charge that they held lowered the least energy at some Fermi level by over 0.1 eV in 11, in r²SCAN's first supercell. The median of those falls was 0.4 eV (17% of the gap), and the largest 1.9 eV. Counting unstable charges too, 27 of 424 states fell by over 0.1 eV. This record's values include no such further random structures.", "At a charge of +3 and +2, the stage with random starts replaced the search's earlier state, for a gain of under 0.5 eV. That earlier state didn't go on to any larger supercell or hybrid, where it could be the lower. ", "To scale any error here, 0.1 eV is 1.5% of this crystal's gap in HSE06. The tests and other runs of ours that the methods' notes cite mostly used earlier builds of the programs."], "on r²SCAN": ["Aligned by the mean electrostatic potential, HSE06's valence-band top lies 0.72 eV below r²SCAN's, and its conduction-band bottom 0.27 eV above r²SCAN's, whose gap is 5.63 eV with the supercell's settings. Unless it is said below, a deep level stays put while those edges move, so its depth changes by that edge's shift.", "With r²SCAN, VASP also relaxed the states that are stable or nearly so in a larger supercell, of 160 atoms whose images lie 13.2 Å apart, and corrected them likewise. That changed their energies by +0.01 eV at +3, −0.04 eV at +2, +0.04 eV at +1, −0.02 eV at 0 and −0.06 eV at −1. The results include those changes, while the structures and the relaxation that follows a capture are the first cell's. Any other charge takes the change of the nearest one that was repeated. Counting from the valence-band top, the first cell alone gave (+3/+2) at 0.44 eV; (+2/+1) at 0.55 eV; (+1/0) at 1.21 eV; (0/−1) at 3.11 eV.", "At a charge of −1, it has 2 Si at 2.11 Å, where O had 2 Si at 1.62 Å, and lies 0.9 Å off the site. At a charge of 0, with one unpaired electron and 74% of the atoms' spin on one P, it has 2 Si at 2.16 Å, where O had 2 Si at 1.62 Å, and lies 0.9 Å off the site. At a charge of +1, it has 2 Si at 2.10 to 2.23 Å and 1 N at 2.13 Å, where O had 2 Si at 1.62 Å, and lies 1.1 Å off the site. At a charge of +2, with one unpaired electron and 75% of the atoms' spin on one P, it has 1 N at 1.97 Å and 1 Si at 2.23 Å, where O had 2 Si at 1.62 Å (of which 1 Si is now 2.82 Å away), and lies 1.3 Å off the site. At a charge of +3, it has 2 N at 1.95 Å and 1 Si at 2.28 Å, where O had 2 Si at 1.62 Å (of which 1 Si is now 3.43 Å away), and lies 2.1 Å off the site.", "Of that relaxation, 0.29 eV is the correction for the cell's size, mostly for the ions' polarisation beyond it. The motion and its forces are only those within the cell. By the forces that set off that motion, the phonons' mean energy is 72 meV, and so the Huang–Rhys factor is 14. That makes the band 0.62 eV wide at half its height in the cold, and 0.66 eV at 300 K. The two states' parabolas cross 1.7 eV up, which is the classical barrier to capture without light. Any error in HSE06's gap passes into these energies. Stiff modes rule the phonons' mean energy, so the Huang–Rhys factor is a lower bound. The electron is taken from its band's edge, though by this method it first traps itself in this crystal, by perhaps 0.17 eV, which would lower the zero-phonon line by as much. In our tests of an earlier version of this method in GaN, emission peaks were 0.15 to 0.9 eV too low, or 4 to 26% of its gap.", "N₂ and O₂ are taken as no richer than at 1000 K and 1 bar, and all else is at 0 K. With the Fermi level less than 1.03 eV below the conduction-band bottom its energy is below zero, so it would form until it had pushed the Fermi level back.", "The supercell's shape and volume were held, and the strain around this P reaches its images, so the formation energies may be too high or too low.", "The size correction reaches 3.1 eV in the first supercell, so the energy at a charge of +3 and +2 is less sure. The level (+3/+2) lies inside r²SCAN's own valence band, and would leave the gap if it moved with that edge to HSE06's. The level (+2/+1) lies inside r²SCAN's own valence band, and would leave the gap if it moved with that edge to HSE06's. By this method, the last hole at a charge of +3 is bound hardly more deeply, if at all, than one that traps itself in the perfect crystal, which gains 0.26 eV with its self-interaction avoided. So it may belong or pass to the host, and that charge may not be stable. HSE06 often makes so wide a gap too narrow, by a few tenths of an eV or, in the widest, by over 2 eV, so levels may lie further from one edge or both than is given, and one just inside the true gap may be missed. The edges' error also passes into the formation energies of charged states, and of those with a shallow or localised carrier.", "The chemical potentials rest on energies at 0 K in r²SCAN, by our DFT code, of the elements, the host and any competing phases, each relaxed within its symmetry and searched for lower magnetic states in small cells. Those phases were picked from lists of known and predicted crystals by earlier calculations and learned potentials' estimates, so one may have been missed. Unmeasured cells that seem to be only the host with a little of the guest weren't counted.", "The formation energy depends only on the difference between the two chemical potentials, and other pairs may give the same."], "on HSE06": ["Our DFT code then relaxed the perfect cell and six of the defect's structures in HSE06, on the same lattice. The perfect cell's atoms hardly moved. The valence-band top and the gap of 6.60 eV are HSE06's by our DFT code for the crystal's own cell, whose atoms were relaxed likewise, but on a k-mesh and with its symmetry kept. That narrowed the gap by 0.02 eV.", "At each structure's end our DFT code searched for a lower electronic state, with the net spin free. The atoms were held in that search, so it can miss a state that is lower only once they have moved. For the states that count it found none more than 0.03 eV lower.", "With r²SCAN, VASP also relaxed the states that are stable or nearly so in a larger supercell, of 160 atoms whose images lie 13.2 Å apart, and corrected them likewise. That changed their energies by +0.01 eV at +3, −0.04 eV at +2, +0.04 eV at +1, −0.02 eV at 0 and −0.06 eV at −1. HSE06 wasn't run in that cell, and its energies at those charges are given the same changes. Any other charge takes the change of the nearest one that was repeated.", "As the Fermi level rises through the gap, the defect's charge goes from +3 to +2, then +1, then 0, then −1. (+3/+2) lies 0.52 eV above the valence-band top and 6.07 eV below the conduction-band bottom. (+2/+1) lies 0.53 eV above the valence-band top and 6.07 eV below the conduction-band bottom. (+1/0) lies 1.19 eV above the valence-band top and 5.41 eV below the conduction-band bottom. (0/−1) lies 2.95 eV above the valence-band top and 3.64 eV below the conduction-band bottom.", "Counting from the valence-band top, the study from r²SCAN's energies, in HSE06's gap of 6.62 eV on r²SCAN's structure, has (+3/+2) at 0.39 eV; (+2/+1) at 0.63 eV; (+1/0) at 1.15 eV; (0/−1) at 3.06 eV.", "At a charge of −1, it has 2 Si at 2.10 Å, where O had 2 Si at 1.62 Å, and lies 0.9 Å off the site. At a charge of 0, with one unpaired electron and 70% of the atoms' spin on one P, it has 2 Si at 2.17 Å, where O had 2 Si at 1.62 Å, and lies 1.0 Å off the site. At a charge of +1, it has 2 Si at 2.11 to 2.23 Å and 1 N at 2.12 Å, where O had 2 Si at 1.62 Å, and lies 1.1 Å off the site. At a charge of +2, with one unpaired electron and 72% of the atoms' spin on one P, it has 1 N at 1.93 Å and 1 Si at 2.21 Å, where O had 2 Si at 1.62 Å (of which 1 Si is now 2.92 Å away), and lies 1.3 Å off the site. At a charge of +3, it has 2 N at 1.93 Å and 1 Si at 2.25 Å, where O had 2 Si at 1.62 Å (of which 1 Si is now 3.45 Å away), and lies 2.0 Å off the site.", "The defect's own relaxation in HSE06 gained 0.01 eV at +3, 0.04 eV at +2, 0.01 eV at +1, 0.01 eV at 0 and 0.01 eV at −1.", "At a charge of 0 the defect can capture an electron from the conduction-band bottom, which frees 3.64 eV. The atoms then move, by 2.6 amu^½ Å in mass-weighted distance, and give 0.88 eV to phonons, so the emission peaks at 2.76 eV. Of that relaxation, 0.29 eV is the correction for the cell's size, mostly for the ions' polarisation beyond it. The motion and its forces are only those within the cell. By the forces that set off that motion, the phonons' mean energy is 76 meV, and so the Huang–Rhys factor is 12. That makes the band 0.61 eV wide at half its height in the cold, and 0.64 eV at 300 K. The two states' parabolas cross 2.2 eV up, which is the classical barrier to capture without light. Any error in HSE06's gap passes into these energies. Stiff modes rule the phonons' mean energy, so the Huang–Rhys factor is a lower bound. This hybrid's light, as it's calculated here, wasn't checked against measurement.", "The charge +2 is stable by only 0.01 eV, which is within this method's error, so it may not be stable at all. In the study in r²SCAN, the last hole at a charge of +3 is bound hardly more deeply, if at all, than one that traps itself in the perfect crystal, which gains 0.26 eV with its self-interaction avoided. So it may belong or pass to the host, and that charge may not be stable. HSE06 often makes so wide a gap too narrow, by a few tenths of an eV or, in the widest, by over 2 eV, so levels may lie further from one edge or both than is given, and one just inside the true gap may be missed."], "on DD-RSH-CAM": ["Our DFT code then relaxed the perfect cell and six of the defect's structures in DD-RSH-CAM, on the same lattice. The perfect cell's atoms moved by up to 0.09 Å, which gained 0.27 eV, and the defect's structures were given the same moves beforehand. The valence-band top and the gap of 8.13 eV are DD-RSH-CAM's by our DFT code for the crystal's own cell, whose atoms were relaxed likewise, but on a k-mesh and with its symmetry kept. That narrowed the gap by 0.09 eV. DD-RSH-CAM's share of exact exchange falls from 100% at short range to 31% at long range, which is the inverse of the crystal's electronic permittivity, and is half way between at 0.3 Å.", "At each structure's end our DFT code searched for a lower electronic state, with the net spin free. The atoms were held in that search, so it can miss a state that is lower only once they have moved. For the states that count it found none more than 0.03 eV lower.", "With r²SCAN, VASP also relaxed the states that are stable or nearly so in a larger supercell, of 160 atoms whose images lie 13.2 Å apart, and corrected them likewise. That changed their energies by +0.01 eV at +3, −0.04 eV at +2, +0.04 eV at +1, −0.02 eV at 0 and −0.06 eV at −1. DD-RSH-CAM wasn't run in that cell, and its energies at those charges are given the same changes. Any other charge takes the change of the nearest one that was repeated.", "As the Fermi level rises through the gap, the defect's charge goes from +3 to +2, then +1, then 0, then −1. (+3/+2) lies 1.48 eV above the valence-band top and 6.65 eV below the conduction-band bottom. (+2/+1) lies 1.63 eV above the valence-band top and 6.49 eV below the conduction-band bottom. (+1/0) lies 2.01 eV above the valence-band top and 6.12 eV below the conduction-band bottom. (0/−1) lies 4.03 eV above the valence-band top and 4.10 eV below the conduction-band bottom.", "Counting from the valence-band top, the study from r²SCAN's energies, in HSE06's gap of 6.6 eV, has (+3/+2) at 0.39 eV; (+2/+1) at 0.63 eV; (+1/0) at 1.15 eV; (0/−1) at 3.06 eV.", "At a charge of −1, it has 2 Si at 2.10 Å, where O had 2 Si at 1.61 Å, and lies 1.0 Å off the site. At a charge of 0, with one unpaired electron and 71% of the atoms' spin on one P, it has 2 Si at 2.17 Å, where O had 2 Si at 1.61 Å, and lies 1.0 Å off the site. At a charge of +1, it has 2 Si at 2.10 to 2.25 Å and 1 N at 2.12 Å, where O had 2 Si at 1.61 Å, and lies 1.1 Å off the site. At a charge of +2, with one unpaired electron and 73% of the atoms' spin on one P, it has 1 N at 1.90 Å and 1 Si at 2.17 Å, where O had 2 Si at 1.61 Å (of which 1 Si is now 3.07 Å away), and lies 1.4 Å off the site. At a charge of +3, it has 2 N at 1.91 Å and 1 Si at 2.24 Å, where O had 2 Si at 1.61 Å (of which 1 Si is now 3.51 Å away), and lies 2.0 Å off the site.", "The defect's own relaxation in DD-RSH-CAM gained 0.10 eV at +3, 0.20 eV at +2, 0.06 eV at +1, 0.04 eV at 0 and 0.04 eV at −1.", "At a charge of 0 the defect can capture an electron from the conduction-band bottom, which frees 4.10 eV. The atoms then move, by 2.7 amu^½ Å in mass-weighted distance, and give 0.95 eV to phonons, so the emission peaks at 3.15 eV. Of that relaxation, 0.30 eV is the correction for the cell's size, mostly for the ions' polarisation beyond it. The motion and its forces are only those within the cell. By the forces that set off that motion, the phonons' mean energy is 75 meV, and so the Huang–Rhys factor is 13. That makes the band 0.63 eV wide at half its height in the cold, and 0.67 eV at 300 K. The two states' parabolas cross 2.6 eV up, which is the classical barrier to capture without light. Any error in DD-RSH-CAM's gap passes into these energies. Stiff modes rule the phonons' mean energy, so the Huang–Rhys factor is a lower bound. This hybrid's light, as it's calculated here, wasn't checked against measurement.", "The charge +2 is stable by only 0.07 eV, which is within this method's error, so it may not be stable at all. In the study in r²SCAN, the last hole at a charge of +3 is bound hardly more deeply, if at all, than one that traps itself in the perfect crystal, which gains 0.26 eV with its self-interaction avoided. So it may belong or pass to the host, and that charge may not be stable. In our tests on oxides of Zn, Cd or main-group metals, DD-RSH-CAM's gap was usually wider than the measured one, in nine of them by 0.7 eV on average. So this gap may be too wide, and levels may lie nearer one edge or both than is given.", "No charge more positive than +3 was calculated, though it may reach one, so a level may be missing, and the formation energy too high."]}, "run_times": ["HSE06 single point, with a search for lower states, in our DFT code (80 atoms): 199 s on 8 vCPUs (AMD EPYC).", "HSE06 relaxation, with a search for lower states, in our DFT code, 6 runs (80 atoms): 94 to 328 s each on 8 vCPUs (AMD EPYC).", "HSE06 band edges of the host in our DFT code (10 atoms): 11 s on 16 vCPUs (AMD EPYC).", "HSE06 relaxation of the host's own cell in our DFT code (10 atoms): 100 s on 8 vCPUs (Intel Xeon).", "HSE06 band edges of the host in our DFT code (10 atoms): 27 s on 8 vCPUs (Intel Xeon).", "HSE06 relaxation, with a search for lower states, in our DFT code (80 atoms): 16 s on one H200.", "DD-RSH-CAM single point, with a search for lower states, in our DFT code (80 atoms): 254 s on 8 vCPUs (AMD EPYC).", "DD-RSH-CAM relaxation, with a search for lower states, in our DFT code, 4 runs (80 atoms): 207 to 846 s each on 8 vCPUs (AMD EPYC).", "DD-RSH-CAM band edges of the host in our DFT code (10 atoms): 16 s on 16 vCPUs (AMD EPYC).", "DD-RSH-CAM relaxation of the host's own cell in our DFT code (10 atoms): 52 s on 8 vCPUs (AMD EPYC).", "DD-RSH-CAM band edges of the host in our DFT code (10 atoms): 79 s on 8 vCPUs (Intel Xeon).", "DD-RSH-CAM relaxation, with a search for lower states, in our DFT code, 3 runs (80 atoms): 23 to 28 s each on one H200.", "HSE06 single point, with a search for lower states, in our DFT code (80 atoms): 9 s on one H200.", "DD-RSH-CAM single point, with a search for lower states, in our DFT code (80 atoms): 11 s on one H200.", "HSE06 single point of a reference in our DFT code, 2 runs (2 to 4 atoms): 10 to 20 s each on 8 vCPUs (AMD EPYC).", "r²SCAN single point, with a search for lower states, in our DFT code, 6 runs (80 atoms): 37 to 114 s each on 8 vCPUs (AMD EPYC, Intel Xeon).", "r²SCAN single point of a reference in our DFT code, 2 runs (2 to 4 atoms): 3 to 9 s each on 8 vCPUs (AMD EPYC).", "G₀W₀ of the host in our DFT code (10 atoms): 10 s on 16 vCPUs (AMD EPYC).", "G₀W₀ of a doped supercell in our DFT code, 3 runs (80 atoms): 38 to 106 s each on 16 vCPUs (AMD EPYC, Intel Xeon)."]}